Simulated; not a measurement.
{"formula": "SrAgSb", "space_group": "P6_3/mmc", "property": "band gap under pressure", "method": {"name": "r²SCAN+rVV10, from cells of slightly less and more volume with the shape and atoms relaxed, at 0 K", "program": "dft", "known_error": "In our tests of r²SCAN on nine mostly stiff crystals without moments, the gap's dE/d ln V was on average 1.0 eV from the measured one and its dE/dP 7 meV per GPa, though a soft crystal's error per GPa can be many times that."}, "notes": ["The remaining notes are on the crystal's structure and ground state.", "With spin–orbit coupling a gap in r²SCAN+rVV10 is usually too narrow, so it needn't be nearer the real one than the gap without."], "caution": "Some of these results are doubtful; see the notes after them.", "structure": {"cell": {"a": 4.762, "c": 8.556}, "sites": [["Sr", "2a", 0, 0, 0], ["Ag", "2c", "1/3", "2/3", 0.25], ["Sb", "2d", "1/3", "2/3", 0.75]], "relaxed_in": "r²SCAN+rVV10", "starting_structure": "a calculated one from the Open Quantum Materials Database"}, "values": {"gap_slope_with_pressure_meV_per_GPa": -34.9, "gap_slope_with_log_volume_eV": 1.59, "least_direct_gap_slope_with_log_volume_eV": null, "hydrostatic_bulk_modulus_GPa": 45.4}, "ground_state": {"method": "r²SCAN+rVV10", "program": "dft", "energy_above_hull_meV_per_atom": 0, "band_gap_eV": 0.2, "band_gap_with_spin_orbit_eV": 0.0, "magnetic_order": "none"}, "notes_on_the_results": {"notes": ["With 1% less and more volume (steps of 0.01 in ln V), and the shape and atoms relaxed, the pressure changes by +0.46 and −0.45 GPa, which is a bulk modulus of 45.4 GPa. Each 1% of volume changes a by 0.19% and c by 0.62%.", "The r²SCAN+rVV10 gap changes by −16 meV when squeezed and by +16 meV when stretched, so dE/d ln V is 1.59 eV and dE/dP is −34.9 meV per GPa.", "The least direct gap changes by +3 meV when squeezed and by −14 meV when stretched. Those make no single slope. The squeezed side alone gives a dE/d ln V of −0.31 eV and the stretched side −1.37, and neither counts as a result.", "Spin–orbit coupling closes the gap in r²SCAN+rVV10, so these values, which leave it out, may be far off.", "The remaining notes are on the crystal's structure and ground state.", "Learned potentials relaxed some other structures of this formula and put them higher, and DFT didn't calculate them, so one may still be lower.", "In r²SCAN+rVV10, a gap as narrow as this crystal's is often half the real one, or less."]}, "run_times": {"this_property": ["r²SCAN+rVV10 relaxation in a fixed cell, 5 runs (6 atoms, 320 k-points, 1 step): 10 to 12 s each on 4 vCPUs (AMD EPYC), summing to 55 s.", "r²SCAN+rVV10 single point with band energies, 2 runs (6 atoms, 196 k-points, bands at 88 k-points): 12 to 15 s each on 4 vCPUs (AMD EPYC).", "Together these used 5.5 vCPU-minutes."]}}